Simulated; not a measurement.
{"formula": "C14H10BrF3O4", "space_group": "P-1", "property": "electric field gradients and quadrupole couplings", "method": {"name": "r²SCAN+rVV10", "program": "dft", "known_error": "In our tests on 74 crystals, 83 quadrupole couplings of various elements lay typically 10% from the measured ones, and within 25% four times in five, though small ones can be far off."}, "notes": ["The gradients are for atoms at rest. Vzz is the tensor's principal value of largest size. A coupling is the size of eQVzz/h, for the isotope's tabulated quadrupole moment Q (Stone, IAEA, INDC(NDS)-0833, 2021). A site's number counts its element's sites in the structure's order.", "Our tests had no ²H. Where water or a CH₃, NH₃ or NH₄ group turns, a measured coupling is an average, and can be far smaller.", "The remaining notes are on the crystal's structure and ground state.", "In a crystal of molecules, the gap in r²SCAN+rVV10 was typically 35 to 45% narrower than by G₀W₀ in our tests."], "caution": "Some of these results are doubtful; see the notes after them.", "structure": {"cell": {"a": 6.015, "b": 10.761, "c": 10.837, "alpha": 101.81, "beta": 92.75, "gamma": 105.39}, "sites": [["C", "2i", 0.001, 0.1168, 0.271], ["C", "2i", 0.0303, 0.7419, 0.8854], ["C", "2i", 0.0424, 0.3003, 0.0076], ["C", "2i", 0.0564, 0.164, 0.1586], ["C", "2i", 0.0876, 0.0223, 0.3026], ["C", "2i", 0.1442, 0.8206, 0.6402], ["C", "2i", 0.204, 0.2485, 0.9435], ["C", "2i", 0.2143, 0.1119, 0.0879], ["C", "2i", 0.2109, 0.5897, 0.3161], ["C", "2i", 0.2432, 0.9674, 0.2262], ["C", "2i", 0.292, 0.1543, 0.9812], ["C", "2i", 0.3866, 0.2689, 0.5916], ["C", "2i", 0.4667, 0.6221, 0.3019], ["C", "2i", 0.4881, 0.3572, 0.8303], ["H", "2i", -0.026, 0.3713, 0.9726], ["H", "2i", 0.049, 0.9856, 0.387], ["H", "2i", 0.1561, 0.7014, 0.8357], ["H", "2i", 0.111, 0.511, 0.2382], ["H", "2i", 0.1552, 0.6784, 0.3156], ["H", "2i", 0.1786, 0.5605, 0.4055], ["H", "2i", 0.2025, 0.2527, 0.6009], ["H", "2i", 0.4162, 0.1144, 0.9291], ["H", "2i", 0.4224, 0.2949, 0.501], ["H", "2i", 0.4339, 0.178, 0.5943], ["O", "2i", 0.2643, 0.286, 0.832], ["O", "2i", 0.2984, 0.016, 0.1203], ["O", "2i", 0.3329, 0.8847, 0.248], ["O", "2i", 0.3726, 0.6019, 0.0776], ["Br", "2i", 0.4329, 0.5426, 0.6973], ["F", "2i", 0.0347, 0.6921, 0.5924], ["F", "2i", 0.1895, 0.8786, 0.5421], ["F", "2i", 0.3507, 0.8261, 0.6986]], "relaxed_in": "r²SCAN+rVV10", "starting_structure": "a measured one from the Crystallography Open Database"}, "values": {"sites": {"C1": {"Vzz_1e21_V_per_m2": 2.74, "asymmetry": 0.82}, "C2": {"Vzz_1e21_V_per_m2": 2.97, "asymmetry": 0.32}, "C3": {"Vzz_1e21_V_per_m2": 2.77, "asymmetry": 0.29}, "C4": {"Vzz_1e21_V_per_m2": 1.41, "asymmetry": 0.72}, "C5": {"Vzz_1e21_V_per_m2": 2.12, "asymmetry": 0.56}, "C6": {"Vzz_1e21_V_per_m2": -3.88, "asymmetry": 0.05}, "C7": {"Vzz_1e21_V_per_m2": -3.86, "asymmetry": 0.39}, "C8": {"Vzz_1e21_V_per_m2": -3.68, "asymmetry": 0.4}, "C9": {"Vzz_1e21_V_per_m2": 1.4, "asymmetry": 0.16}, "C10": {"Vzz_1e21_V_per_m2": -3.61, "asymmetry": 0.35}, "C11": {"Vzz_1e21_V_per_m2": 2.04, "asymmetry": 0.27}, "C12": {"Vzz_1e21_V_per_m2": 1.32, "asymmetry": 0.04}, "C13": {"Vzz_1e21_V_per_m2": 4.57, "asymmetry": 0.37}, "C14": {"Vzz_1e21_V_per_m2": -3.81, "asymmetry": 0.7}, "H1": {"Vzz_1e21_V_per_m2": 2.83, "asymmetry": 0.07, "isotope": "2H", "quadrupole_coupling_size_MHz": 0.195, "highest_NQR_line_MHz": 0.15}, "H2": {"Vzz_1e21_V_per_m2": 2.93, "asymmetry": 0.07, "isotope": "2H", "quadrupole_coupling_size_MHz": 0.202, "highest_NQR_line_MHz": 0.155}, "H3": {"Vzz_1e21_V_per_m2": 2.85, "asymmetry": 0.07, "isotope": "2H", "quadrupole_coupling_size_MHz": 0.197, "highest_NQR_line_MHz": 0.151}, "H4": {"Vzz_1e21_V_per_m2": 2.86, "asymmetry": 0.03, "isotope": "2H", "quadrupole_coupling_size_MHz": 0.198, "highest_NQR_line_MHz": 0.15}, "H5": {"Vzz_1e21_V_per_m2": 2.73, "asymmetry": 0.03, "isotope": "2H", "quadrupole_coupling_size_MHz": 0.189, "highest_NQR_line_MHz": 0.143}, "H6": {"Vzz_1e21_V_per_m2": 2.82, "asymmetry": 0.03, "isotope": "2H", "quadrupole_coupling_size_MHz": 0.195, "highest_NQR_line_MHz": 0.148}, "H7": {"Vzz_1e21_V_per_m2": 2.84, "asymmetry": 0.04, "isotope": "2H", "quadrupole_coupling_size_MHz": 0.196, "highest_NQR_line_MHz": 0.149}, "H8": {"Vzz_1e21_V_per_m2": 2.79, "asymmetry": 0.07, "isotope": "2H", "quadrupole_coupling_size_MHz": 0.193, "highest_NQR_line_MHz": 0.148}, "H9": {"Vzz_1e21_V_per_m2": 2.77, "asymmetry": 0.04, "isotope": "2H", "quadrupole_coupling_size_MHz": 0.192, "highest_NQR_line_MHz": 0.146}, "H10": {"Vzz_1e21_V_per_m2": 2.71, "asymmetry": 0.03, "isotope": "2H", "quadrupole_coupling_size_MHz": 0.187, "highest_NQR_line_MHz": 0.142}, "O1": {"Vzz_1e21_V_per_m2": 16.4, "asymmetry": 0.51, "isotope": "17O", "quadrupole_coupling_size_MHz": 10.1, "highest_NQR_line_MHz": 2.9}, "O2": {"Vzz_1e21_V_per_m2": 15.2, "asymmetry": 0.12, "isotope": "17O", "quadrupole_coupling_size_MHz": 9.41, "highest_NQR_line_MHz": 2.82}, "O3": {"Vzz_1e21_V_per_m2": -14.4, "asymmetry": 0.1, "isotope": "17O", "quadrupole_coupling_size_MHz": 8.92, "highest_NQR_line_MHz": 2.67}, "O4": {"Vzz_1e21_V_per_m2": -14.8, "asymmetry": 0.12, "isotope": "17O", "quadrupole_coupling_size_MHz": 9.19, "highest_NQR_line_MHz": 2.75}, "Br": {"Vzz_1e21_V_per_m2": 72.2, "asymmetry": 0.06, "Vzz_axis": "towards a neighbouring C", "isotope": "79Br", "quadrupole_coupling_size_MHz": 539, "highest_NQR_line_MHz": 270}, "F1": {"Vzz_1e21_V_per_m2": 27.5, "asymmetry": 0.04}, "F2": {"Vzz_1e21_V_per_m2": 27.3, "asymmetry": 0.03}, "F3": {"Vzz_1e21_V_per_m2": 27.3, "asymmetry": 0.04}}}, "ground_state": {"method": "r²SCAN+rVV10", "program": "dft", "energy_above_hull_meV_per_atom": 256, "magnetic_order": "none"}, "notes_on_the_results": {"notes": ["By Löwdin's projections, Br's p orbital along the axis of Vzz holds 1.24 electrons, and the two across it 1.96 each on average. These counts move charge from anions to cations, so they compare only between sites with like neighbours, and to about 0.03 electron. In our tests such counts followed large changes of a gradient, but not always those of about 10%.", "Where the asymmetry is near 1, Vzz's sign and axis say little.", "The remaining notes are on the crystal's structure and ground state.", "Its volume ends 8% smaller than in the measured structure from which it began. The calculation leaves out thermal and zero-point expansion."]}, "run_times": {"this_property": ["r²SCAN+rVV10 single point with electric field gradients (64 atoms, 60 k-points): 23 s on 16 vCPUs (AMD EPYC).", "r²SCAN+rVV10 single point (64 atoms, 60 k-points): 42 s on 16 vCPUs (AMD EPYC).", "Together these used 17 vCPU-minutes."]}}